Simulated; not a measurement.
{"step": "the O vacancy + H₂ → 2 H on its cations", "site": "a vacancy of O", "place": "7.6 Å into the SnO from interface 1, SnO(001) under amorphous Al₂O₃", "stack": "amorphous Al₂O₃ on SnO(001)", "series": ["the reactions of one O vacancy (at O58, a vacancy of O) in a stack of amorphous Al₂O₃ on SnO(001), by the reagent", "the step the O vacancy + H₂ → 2 H on its cations, at the O vacancy of SnO in a stack of amorphous Al₂O₃ on SnO(001), by its depth at interface 1, SnO(001) under amorphous Al₂O₃"], "model": "The clean cell has 221 atoms and is 10.7 × 10.7 Å in the plane. It repeats 15 Å of SnO and 13 Å of amorphous Al₂O₃, with no vacuum. The periodic stack has 15 Å of SnO(001), at its own lattice, and 13 Å of amorphous Al₂O₃, with two abrupt interfaces and no hydrogen. The glass was melted and quenched between the crystal's faces, with springs to keep the crystal whole, on the learned potential NEP89, and then annealed on the learned potential PET-MAD, while a restraint kept the layers from polarising along the normal. This one was chosen from 8 that r²SCAN+rVV10 relaxed, by their energies, gaps, built-in fields and odd coordinations. r²SCAN+rVV10 aged it by keeping whichever of 350 local disturbances lowered it, and relaxed its atoms and its period. Every Sn keeps its four O neighbours, and the outer ones' lone pairs face the glass. Three of those bond to Al, at 2.65 to 2.96 Å, and no other bond crosses. The disorder of so small a cell leaves a built-in field of about 0.2 V/nm in the SnO, in r²SCAN+rVV10. It is one model of many possible local structures.", "method": "Plane-wave PAW DFT in our DFT code, with waves that fade out about a cutoff of 510 eV and end at 561, the one k-point (¼, ¼, ¼) and 0.01 eV of Gaussian smearing. A model of springs sketched routes for this step, with its possible partners and the sides from which they meet. A learned potential followed those, and proposed 3 routes. The meta-GGA r²SCAN took a single point at each one's top, and relaxed the ends of each, with all atoms free in a fixed lattice. It ran a climbing-image nudged elastic band of five inner images on 2 of them, and the one with about the lowest top is given, with a preference for the named bonds and for low ends. The screened hybrid HSE06 then relaxed that route's ends and band again. The values in the double range-separated hybrid HISS are single points on HSE06's structures. The values in the GGA RPBE are single points on r²SCAN's structures. In this stack r²SCAN has rVV10 and HSE06 has D3(BJ), and the others have no dispersion. The periodic images of each stage's fitted dipole are removed by this study's own model of layered dielectrics. Every functional's start, top and end were solved with a search for lower electronic states. This is one step at one site of one model, and another mechanism can be lower. The energies have no vibrations, tunnelling or temperature.", "known_errors": "Against 10 measured activation energies of H₂'s reaction with dangling bonds and of the H's loss, with zero-point terms, HSE06 was 0.35 eV off on average (16% of their size). That missed our marks, but beat predicting no change between like cases. The others' mean misses were: HISS 0.36 eV (17%), r²SCAN 0.39 eV (18%). At the Si and Ge of a channel, its barriers counted from H₂ in the gas were on average 0.33 eV too low (21%), and its energies to free an H atom 0.48 eV too high (18%). Some of the measured barriers count from H₂ dissolved in the oxide, which could move that first error by 0.1 eV (6%) either way. Those are all in Si, SiGe, SiC or SiO₂, and no other material's, passivant's or step's energy was checked. In 162 cases drawn at random, a wider search from another seed found a top over 0.1 eV lower in r²SCAN for 11, by up to 1.05 eV (65% of its barrier). In 124 cases, VASP's r²SCAN barrier on the same structures differed by 0.01 eV on average (0.9%). A site alone was relaxed once from the clean stack's structure, with no search for lower forms. ", "conventions": "The reaction energy is the end's less the start's. Each is this route's own local minimum, with the reactants or the products side by side, and their lowest form can lie well under it. Atoms keep their numbers in the clean stack, but for added ones and the site's own H, which follow those, and z runs across the layers. Each near atom is given in one periodic image, so a bond may cross the cell's edge. An IAO charge is an atom's charge in our DFT code's intrinsic atomic orbitals.", "bonds_in_HSE06": {"broken": ["H222–H223"], "formed": ["Sn18–H222", "Sn21–H222", "Sn27–H223", "Sn28–H223"]}, "barrier_eV": {"HSE06": 0.25, "HISS": 0.42, "r²SCAN": 0.25, "RPBE": 0.23}, "reverse_barrier_eV": {"HSE06": 0.99, "HISS": 1.13, "r²SCAN": 1.01, "RPBE": 0.85}, "reaction_energy_eV": {"HSE06": -0.73, "HISS": -0.71, "r²SCAN": -0.76, "RPBE": -0.62}, "eV over the neutral site alone and H₂ in the gas": {"start": {"HSE06": 1.08, "HISS": 1.21, "r²SCAN": 1.11, "RPBE": 1.39}, "end": {"HSE06": 0.35, "HISS": 0.5, "r²SCAN": 0.35, "RPBE": 0.77}}, "agreement_of_the_functionals": {"spread_of_the_barrier": "0.19 eV, or 76% of HSE06's barrier", "all_give_the_reaction_energy_one_sign": true}, "paths": {"HSE06": {"distance_along_it_angstrom": [0.0, 0.88, 1.79, 2.6, 3.38, 4.6, 5.71], "uncorrected_energy_eV": [0.0, 0.07, 0.22, 0.24, 0.26, -0.44, -0.73], "lengths_angstrom": {"Sn18–H222": [2.36, 2.4, 2.54, 2.56, 2.33, 1.95, 1.94], "Sn21–H222": [3.89, 3.53, 3.15, 2.82, 2.48, 2.02, 1.98], "Sn27–H223": [2.78, 2.71, 2.7, 2.71, 2.69, 2.33, 1.96], "Sn28–H222": [2.57, 2.49, 2.37, 2.4, 2.53, 2.97, 3.06], "Sn28–H223": [2.99, 2.78, 2.36, 2.08, 1.91, 1.87, 2.0], "H222–H223": [0.77, 0.77, 0.78, 0.81, 0.97, 2.05, 2.11]}}, "r²SCAN": {"distance_along_it_angstrom": [0.0, 0.89, 2.07, 2.97, 3.8, 4.88, 5.69], "uncorrected_energy_eV": [0.0, 0.08, 0.25, 0.21, -0.05, -0.61, -0.76], "lengths_angstrom": {"Sn18–H222": [2.38, 2.4, 2.53, 2.48, 2.04, 1.94, 1.94], "Sn21–H222": [3.91, 3.57, 3.02, 2.63, 2.23, 1.97, 1.97], "Sn27–H223": [2.79, 2.76, 2.74, 2.73, 2.68, 2.13, 1.96], "Sn28–H222": [2.6, 2.52, 2.41, 2.49, 2.86, 2.96, 3.08], "Sn28–H223": [2.98, 2.73, 2.18, 1.97, 1.8, 1.95, 1.99], "H222–H223": [0.77, 0.77, 0.8, 0.87, 1.64, 2.06, 2.12]}}}, "hydrogen's_vibrations_in_r²SCAN": {"moving_atoms_with_all_others_held": ["H222", "H223"], "harmonic_modes_per_cm": {"start": [454, 494, 567, 687, 783, 3774], "top": [166, 501, 706, 790, 890, 3248], "end": [583, 656, 660, 894, 1241, 1318], "H₂ in the gas": [4437]}, "note": "The top's unstable mode needs atoms that are held here, so it isn't among these, and the top's zero-point term keeps a mode too many.", "zero_point_energy_to_add_eV": {"barrier": {"H": -0.028, "D": -0.02}, "top_over_H₂_in_the_gas": {"H": 0.12, "D": 0.08}, "reverse_barrier": {"H": 0.059, "D": 0.042}, "reaction_energy": {"H": -0.087, "D": -0.062}}}, "rates": {"about": "Estimates as (kT/h) exp(−barrier/kT), with any zero-point term above, and with no entropy or tunnelling. They are for atoms that already lie as at that end, so the supply of a reactant isn't in them. A barrier under 0.15 eV has none, nor has a path with no top between its ends, or an end that is held or that lies over a dip. The isotope ratio is from the harmonic partition functions of the modes above. An error of 0.1 eV is a factor of 18 at 125 °C, and of 6 at 400 °C.", "forward at 125 °C": {"log10_per_second": {"HSE06": 10.1, "HISS": 8.0, "r²SCAN": 10.1, "RPBE": 10.4}, "spread_in_decades": 2.4, "rate_over_that_with_D_for_every_moving_H": 1.2}, "forward at 400 °C": {"log10_per_second": {"HSE06": 11.5, "HISS": 10.2, "r²SCAN": 11.5, "RPBE": 11.6}, "spread_in_decades": 1.4, "rate_over_that_with_D_for_every_moving_H": 1.1}, "reverse at 125 °C": {"log10_per_second": {"HSE06": -0.4, "HISS": -2.1, "r²SCAN": -0.6, "RPBE": 1.4}, "spread_in_decades": 3.5, "rate_over_that_with_D_for_every_moving_H": 0.5}, "reverse at 400 °C": {"log10_per_second": {"HSE06": 5.3, "HISS": 4.2, "r²SCAN": 5.1, "RPBE": 6.3}, "spread_in_decades": 2.1, "rate_over_that_with_D_for_every_moving_H": 0.7}}, "electrons_in_HSE06": {"gap of SnO, eV": 0.24, "start": {"iao_charges": {"H222": -0.03, "H223": 0.0, "Sn18": 0.59, "Sn27": 0.56, "Sn28": 0.78, "Sn21": 0.59}, "localised orbitals over the valence edge of SnO": [{"eV": -0.11, "spin": "both", "filling": 1.0, "largest_shares": {"Sn27": 0.13, "Sn21": 0.12, "Sn18": 0.1, "H222": 0.04}}, {"eV": 1.58, "spin": "both", "filling": 0.0, "largest_shares": {"Sn28": 0.08, "Sn18": 0.06, "Sn21": 0.05, "Sn27": 0.05}}]}, "top": {"iao_charges": {"H222": -0.05, "H223": -0.1, "Sn18": 0.6, "Sn27": 0.75, "Sn28": 0.69, "Sn21": 0.67}, "localised orbitals over the valence edge of SnO": [{"eV": 0.12, "spin": "both", "filling": 1.0, "largest_shares": {"Sn18": 0.09, "Sn28": 0.08, "H223": 0.08, "H222": 0.08}}]}, "end": {"iao_charges": {"H222": -0.22, "H223": -0.23, "Sn18": 0.71, "Sn27": 0.72, "Sn28": 0.73, "Sn21": 0.73}, "localised orbitals over the valence edge of SnO": [{"eV": -0.25, "spin": "both", "filling": 1.0, "largest_shares": {"Sn18": 0.05, "Sn21": 0.05, "Sn27": 0.03, "Sn28": 0.03}}]}}, "ends_in_HSE06": {"start": [{"atom": "H222", "bonds_angstrom": {"H223": 0.766}}, {"atom": "H223", "bonds_angstrom": {"H222": 0.766}}, {"atom": "Sn18", "bonds_angstrom": {"O53": 2.208, "O59": 2.285, "O64": 2.307}, "bond_angles_degrees": [74.2, 74.5, 123.5]}, {"atom": "Sn27", "bonds_angstrom": {"O62": 2.201, "O51": 2.217, "O59": 2.317}, "bond_angles_degrees": [73.5, 75.4, 124.9]}, {"atom": "Sn28", "bonds_angstrom": {"O60": 2.129, "O64": 2.141, "O54": 2.147}, "bond_angles_degrees": [77.1, 78.1, 105.7]}, {"atom": "Sn21", "bonds_angstrom": {"O60": 2.222, "O57": 2.224, "O51": 2.291}, "bond_angles_degrees": [72.5, 74.7, 120.1]}], "end": [{"atom": "H222", "bonds_angstrom": {"Sn18": 1.935, "Sn21": 1.975}, "bond_angles_degrees": [167.1]}, {"atom": "H223", "bonds_angstrom": {"Sn27": 1.96, "Sn28": 1.995}, "bond_angles_degrees": [168.3]}, {"atom": "Sn18", "bonds_angstrom": {"H222": 1.935, "O59": 2.243, "O53": 2.246, "O64": 2.251}, "bond_angles_degrees": [73.8, 74.1, 82.1, 83.2, 112.7, 136.7]}, {"atom": "Sn27", "bonds_angstrom": {"H223": 1.96, "O51": 2.178, "O59": 2.217, "O62": 2.27}, "bond_angles_degrees": [74.4, 74.8, 82.7, 84.4, 110.0, 141.2]}, {"atom": "Sn28", "bonds_angstrom": {"H223": 1.995, "O60": 2.183, "O64": 2.188, "O54": 2.264}, "bond_angles_degrees": [75.1, 75.4, 82.5, 83.6, 108.7, 142.1]}, {"atom": "Sn21", "bonds_angstrom": {"H222": 1.975, "O60": 2.199, "O51": 2.218, "O57": 2.235}, "bond_angles_degrees": [75.1, 75.3, 81.6, 82.7, 108.4, 140.5]}]}, "near_atoms_in_HSE06_angstrom": {"start": {"H223": [1.77, -0.85, 0.24], "H222": [-0.51, -0.29], "Sn28": [-1.18, -1.03, -0.19], "O60": [-2.2, 0.38, -1.42], "O64": [0.1, -2.13, -1.51], "Sn27": [1.71, 1.84, -0.44], "Sn37": [-0.84, 2.34], "Sn34": [1.54, -1.13, 2.62], "Sn18": [-0.78, -2.62], "Sn21": [-0.87, 1.76, -2.55], "O51": [0.38, 3.32, -1.42], "O59": [3.21, 0.46, -1.55], "O53": [2.84, -2.22, -1.48], "O54": [-2.55, -2.29, -1.26], "Sn29": [1.51, -3.5, -0.31], "Sn31": [-3.58, 1.76, -0.26], "O57": [-2.27, 3.07, -1.43], "Sn25": [4.32, -0.91, -0.34], "Sn30": [-1.04, 4.5, -0.28], "Sn38": [-3.74, -1.07, 2.28], "Sn23": [-1.19, -3.55, -2.56], "Sn22": [-3.72, -0.93, -2.55], "O62": [3.08, 3.16, -1.55], "Sn12": [-1.07, -0.81, -5.03], "Sn20": [1.64, 4.58, -2.6], "Sn17": [4.49, 1.81, -2.6], "Sn11": [1.78, 1.89, -5.13], "Sn13": [1.51, -3.45, -5.03], "Sn26": [4.29, 4.44, -0.28], "Sn15": [-3.6, 1.84, -5.02], "Sn9": [4.25, -0.76, -5.07], "Sn14": [-0.99, 4.46, -4.99]}, "top, those over 0.1 Å from the start": {"H223": [0.0, 0.0, 0.0], "H222": [0.37, 0.31, -0.84], "Sn28": [-1.39, -1.3, 0.0], "O60": [-2.23, 0.25, -1.3], "O64": [0.06, -2.23, -1.33], "Sn27": [1.88, 1.9, -0.29], "Sn37": [-0.91, 1.59, 2.24], "Sn34": [1.52, -1.05, 2.29], "Sn18": [1.51, -0.84, -2.51], "Sn21": [-0.92, -2.5], "O51": [0.46, 3.09, -1.42], "O59": [3.1, 0.51, -1.48], "O53": [2.77, -2.18], "O54": [-2.62, -2.42, -1.47], "Sn29": [1.52, -3.56, -0.21], "O57": [-2.24, 2.97, -1.44], "Sn25": [4.25, -0.89, -0.25], "Sn30": [-0.99, 4.36, -0.24], "Sn38": [-3.86, -1.09, 2.21], "Sn23": [-1.13, -3.66, -2.52], "O62": [3.15, 3.2, -1.42], "Sn12": [-1.12, -0.92, -4.99], "Sn20": [1.69, 4.52, -2.54], "Sn11": [1.73, 1.81, -5.08], "Sn26": [4.41, 4.52, -0.25], "Sn14": [-0.97, 4.36, -4.99]}, "end, those over 0.1 Å from the start": {"H223": [0.39, 0.33, -0.31], "H222": [0.36, 0.39, -2.42], "Sn28": [-1.09, -1.0, -0.12], "O64": [0.21, -2.2, -1.4], "Sn27": [1.74, 1.73, -0.13], "Sn34": [1.6, -1.04, 2.33], "Sn18": [1.67, -1.03, -2.64], "Sn21": [-1.02, 1.78, -2.64], "O51": [0.38, 2.91, -1.35], "O59": [2.93, 0.37, -1.42], "O53": [2.91, -2.33, -1.3], "Sn29": [1.55, -3.64, -0.22], "Sn25": [4.27, -0.95, -0.24], "Sn30": [-1.04, 4.39, -0.23], "Sn23": [-1.14, -3.61, -2.49], "O62": [3.08, 3.08, -1.38], "Sn20": [1.66, 4.37, -2.5], "Sn17": [4.38, 1.76, -2.51], "Sn11": [1.71, 1.75, -5.09], "Sn13": [1.53, -3.61, -5.0]}}, "other_routes_in_r²SCAN": ["Its top lies 0.09 eV over the given one's."], "run_times": ["r²SCAN relaxation in our DFT code (221 atoms): 80 s on 16 vCPUs (AMD EPYC).", "r²SCAN single point with a search for lower states in our DFT code (221 atoms): 106 s on 16 vCPUs (AMD EPYC).", "sketches of the reaction's routes from a model of springs, 2 runs: 3 to 6 s each on 2 vCPUs (Intel Xeon).", "searches for saddles and their ends with a learned potential, and not DFT, 2 runs (222 atoms): 31 to 79 s each on one shared H100.", "r²SCAN single point in our DFT code, 10 runs (222 atoms): 37 to 153 s each on 16 vCPUs (AMD EPYC, Intel Xeon, Intel Xeon 6975P-C).", "r²SCAN relaxation of a reaction's end in our DFT code, 15 runs (222 atoms): 82 to 594 s each on 16 vCPUs (AMD EPYC, Intel Xeon, Intel Xeon 6975P-C).", "r²SCAN elastic band in our DFT code, 2 runs (222 atoms): 1,665 to 1,735 s each on 16 vCPUs (Intel Xeon).", "r²SCAN single point with a search for lower states in our DFT code, 5 runs (220 to 222 atoms): 12 to 34 s each on one H100.", "r²SCAN relaxation of a reaction's end in our DFT code, 6 runs (220 to 222 atoms): 11 to 15 s each on one H100.", "HSE06 relaxation in our DFT code (221 atoms): 338 s on 16 vCPUs (AMD EPYC).", "HSE06 single point with a search for lower states in our DFT code (221 atoms): 36 s on one H200.", "HSE06 relaxation of a reaction's end in our DFT code, 3 runs (220 to 222 atoms): 17 to 18 s each on one H100.", "HSE06 elastic band in our DFT code (222 atoms): 104 s on one H100.", "HSE06 single point with a search for lower states in our DFT code, 5 runs (220 to 222 atoms): 35 to 49 s each on one H100.", "HISS single point with a search for lower states in our DFT code, 5 runs (220 to 222 atoms): 50 to 65 s each on one H100.", "HISS single point with a search for lower states in our DFT code (221 atoms): 60 s on one H200.", "RPBE single point with a search for lower states in our DFT code, 5 runs (220 to 222 atoms): 10 to 13 s each on one H100.", "RPBE single point with a search for lower states in our DFT code (221 atoms): 91 s on 16 vCPUs (AMD EPYC).", "r²SCAN displacements of hydrogen in our DFT code, 3 runs (222 atoms): 487 to 581 s each on 16 vCPUs (AMD EPYC 9755, Intel Xeon 6975P-C).", "search of the reaction's routes with the learned potential PET-MAD (222 atoms): 263 s on 16 vCPUs (AMD EPYC).", "r²SCAN elastic band in our DFT code, 5 runs (222 atoms): 23 to 59 s each on one H100."]}